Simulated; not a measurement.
{"molecule": "Hf(NCO)4", "what": "How tetrakis(isocyanato)hafnium ionises, takes up an electron and breaks into ions, in the gas", "formula": "C4HfN4O4", "ligands": {"NCO": "isocyanato"}, "about": "Each species is calculated as one molecule in vacuum, in its lowest form found. Molecules are chosen to fill series, and some have never been made.", "series": ["The ions of M(NCO)4, in the gas", "The ions of HfX4, in the gas", "The ions of HfCl₄₋ₙ(NCO)ₙ, in the gas", "The ions of Hf(NCO)ₙ, in the gas", "Ions by the loss of NCO from M(NCO)4, in the gas", "Ions by the loss of X from HfX4, in the gas", "Ions by the loss of NCO from Hf(NCO)ₙ, in the gas"], "method": {"program": "PySCF 2.15.1, with density fitting. Our own code converges most of its orbitals, by direct minimisation, moves the atoms, and does some of its sums in a faster order.", "structures": "Relaxed in ωB97X-D3(BJ) and def2-TZVP (def2-SVP on C and H past 12 atoms), with core potentials beyond Kr, and with diffuse s and p functions for an anion. Differences of its forces gave the harmonic vibrations. Hirshfeld's charges and spins rest on spherical, spin-restricted Hartree–Fock atoms in their ground configurations, with fractional fillings.", "search": "A neutral's shapes, conformers and spins were searched with the learned potential OrbMol-v2, and then with DFT. Each ion was relaxed in its likely spins, first in def2-SVP, from the neutral's structure, from forms that the potential proposed and, with up to 8 atoms, from stretched and bent ones. It's the lowest form that any start reached, even if its bonds changed. Other isomers weren't searched for, and may lie lower.", "energies": "Differences of single points on those structures, with all electrons and scalar relativity (X2C), in x2c-TZVPPall with diffuse s, p and d functions (on H, x2c-TZVPall with a diffuse s). Each electronic state is the lowest found in ωB97X-D3(BJ), and the other methods start from it. Open shells are unrestricted, and so is a singlet where that was found to lower it. The main method is ωB97M-V, whose VV10 term is added after convergence, and B2GP-PLYP is a double hybrid. Each species has the spin that is lowest in ωB97M-V, unless all three other functionals put another lower. PBE0, and r²SCAN more so, tend to spread a hole or an extra electron too widely, which makes such ions too stable. An anion counts only if it holds its electron, in ωB97M-V and at its own structure, since the energy of one that doesn't depends on the basis.", "shared_terms": "Every method's value includes the same spin–orbit shift, from two-component X2C with Boettger's screening, in a split-valence basis, with 30% exact and 70% non-collinear Slater exchange, whose spin part is scaled where a transition metal's spin would otherwise change. In tests that scaling itself lowered a state by up to 0.14 eV (2% of an ionisation energy), and which states had it isn't recorded. The shift can also miss much of a degenerate level's lowering, which matters most in small radicals of heavy metals. Adiabatic values and thresholds are for 0 K, with the same unscaled zero-point energies. Vertical ones have none. An affinity is positive where the anion lies below the neutral.", "neutrals_whose_search_was_refined_in_PBE0-D3(BJ)_in_dft": ["Hf(NCO)4", "Hf(NCO)3", "NCO"]}, "checks_against_measurements": ["On 24 measured vertical ionisation energies of transition metals' compounds (d⁰ and d¹⁰ halides and oxides, metallocenes and two carbonyls), ωB97M-V is off by a mean of 0.22 eV (2.3%), which passes the limit of 5% that was set beforehand, as do its trends. It had no case like this one, so this counts as unchecked.", "On 23 measured adiabatic ionisation energies of transition metals' compounds (small oxides, carbonyls, Cp compounds and three monofluorides), ωB97M-V is off by a mean of 0.22 eV (2.9%), which passes the limit of 5% that was set beforehand, as do its trends. It had no case like this one, so this counts as unchecked.", "On 36 measured adiabatic electron affinities of transition metals' compounds (mostly oxides and carbonyls, with only two halides), ωB97M-V is off by a mean of 0.20 eV (9.8%), which passes the limit of 12% that was set beforehand, as do its trends. It had no case like this one, so this counts as unchecked.", "On 14 measured vertical detachment energies (two thirds of them of metal halides' closed-shell anions), ωB97M-V is off by a mean of 0.13 eV (2.7%), but that is too few to judge. It gave no value for 1 more. Its mean signed error is -2.0%, and its largest is 0.22 eV. Its differences between related molecules are 17% off, and 5 of the 5 that are clearly not zero have the right sign. The other methods' mean errors are PBE0-D3(BJ) 11.1% on 14, r²SCAN-D4 15.0% on 14, B2GP-PLYP-D3(BJ) 5.4% on 14, CCSD(T) 1.2% on 14.", "On 16 measured thresholds of dissociative ionisation (of halomethanes, three hydrides and three carbonyls), ωB97M-V is off by a mean of 0.25 eV (2.1%), which passes the limit of 3% that was set beforehand, as do its trends. It had no case like this one, so this counts as unchecked.", "Vertical affinities and the other thresholds have no check of their own."], "check_of_the_search": "120 of these molecules, of up to 25 atoms, were drawn at random and calculated again from other starts, with twice the search. Of 63 main-group ones, 59 kept their ionisation energies and adiabatic affinity within 0.05 eV (about 0.5% of an ionisation energy), and in 1 a value changed by over 0.2 eV or only one search found the ion. Of 57 with a transition metal, 54 kept their ionisation energies and adiabatic affinity within 0.05 eV (about 0.5% of an ionisation energy), and in none a value changed by over 0.2 eV or only one search found the ion.", "check_in_a_second_code": "Psi4 1.11 repeated ωB97M-V's single points for 56 small molecules drawn at random, from its own first guess and with no search for the electronic state. Of 99 adiabatic ionisation energies and affinities, 88 agree within 0.02 eV (about 0.2% of an ionisation energy, or 1% of an affinity), and 9 differ by over 0.1 eV. In 8 of those Psi4's total energies are the higher, as they would be if it stopped in a higher state. The median difference is 0.3 meV. ", "doubts": ["Some of these results are doubtful; see the notes after them."], "ionisation": {"vertical_ionisation_energy": {"eV": {"ωB97M-V": 11.18, "PBE0-D3(BJ)": 10.61, "r²SCAN-D4": 10.09, "B2GP-PLYP-D3(BJ)": 10.92}, "agreement": "They agree on its sign, and span 1.09 eV (10% of ωB97M-V's).", "of_which_eV": {"spin–orbit": 0.0}}, "adiabatic_ionisation_energy": {"eV": {"ωB97M-V": 10.77, "PBE0-D3(BJ)": 10.53, "r²SCAN-D4": 10.32, "B2GP-PLYP-D3(BJ)": 10.76}, "agreement": "They agree on its sign, and span 0.45 eV (4% of ωB97M-V's).", "of_which_eV": {"zero-point": -0.03, "spin–orbit": 0.01}}, "the_ion's_relaxation_from_the_neutral's_structure_in_ωB97M-V_eV": -0.39, "the_orbital_that_is_emptied_in_ωB97M-V": {"percent_on": {"N 2p": 63, "O 2p": 33}, "rms_radius_Å": 3.0, "without_that_electron_it_is_a": "doublet"}}, "attachment": {"vertical_electron_affinity": {"eV": {"ωB97M-V": 0.63, "PBE0-D3(BJ)": 0.81, "r²SCAN-D4": 0.77, "B2GP-PLYP-D3(BJ)": 0.58}, "agreement": "They agree on its sign, and span 0.23 eV (37% of ωB97M-V's).", "of_which_eV": {"spin–orbit": 0.02}}, "adiabatic_electron_affinity": {"eV": {"ωB97M-V": 1.23, "PBE0-D3(BJ)": 1.2, "r²SCAN-D4": 1.2, "B2GP-PLYP-D3(BJ)": 1.2}, "agreement": "They agree on its sign, and span 0.03 eV (2% of ωB97M-V's).", "of_which_eV": {"zero-point": 0.05, "spin–orbit": -0.04}}, "anion's_vertical_detachment_energy": {"eV": {"ωB97M-V": 2.63, "PBE0-D3(BJ)": 2.63, "r²SCAN-D4": 2.6, "B2GP-PLYP-D3(BJ)": 2.57}, "agreement": "They agree on its sign, and span 0.06 eV (2% of ωB97M-V's).", "of_which_eV": {"spin–orbit": 0.01}}, "the_ion's_relaxation_from_the_neutral's_structure_in_ωB97M-V_eV": -0.61, "the_extra_electron's_orbital_in_the_relaxed_anion_in_ωB97M-V": {"percent_on": {"Hf 5d": 62, "Hf 6s": 22, "C 2p": 5, "beyond the free atoms' filled and partly filled shells": 6}, "rms_radius_Å": 1.9, "without_that_electron_it_is_a": "singlet"}}, "breaking": {"a_threshold_is": "The least energy that an electron has to bring, for two parts at rest in their lowest forms. An ion can appear later than that, since no barrier or rate of breaking is calculated, and attachment happens only at the molecule's resonances, which aren't calculated either. A negative threshold means that the step gives out energy. To break a bond into neutrals or an ion pair, an electron usually has to excite the molecule first, which can take several eV more than the energy given. Only the breaks that are listed were calculated, and another, such as one within a ligand or the loss of H2 or HX, may need less.", "breaks": [{"parts": [{"species": "Hf(NCO)3", "name": "tris(isocyanato)hafnium", "spins": {"Hf(NCO)3": "doublet", "Hf(NCO)3⁺": "singlet", "Hf(NCO)3⁻": "singlet"}, "in_ωB97M-V_eV": {"adiabatic ionisation energy": 7.18, "adiabatic electron affinity": 1.44}}, {"species": "NCO", "name": "the neutral radical of the isocyanato ligand", "spins": {"NCO": "doublet", "NCO⁺": "triplet", "NCO⁻": "singlet"}, "in_ωB97M-V_eV": {"adiabatic ionisation energy": 11.67, "adiabatic electron affinity": 3.48}}], "thresholds": [{"bond dissociation energy at 0 K": "Hf(NCO)4 → Hf(NCO)3 + NCO", "eV": {"ωB97M-V": 5.53, "PBE0-D3(BJ)": 5.49, "r²SCAN-D4": 5.45, "B2GP-PLYP-D3(BJ)": 5.73}, "agreement": "They agree on its sign, and span 0.28 eV (5% of ωB97M-V's).", "of_which_eV": {"zero-point": -0.1, "spin–orbit": 0.06}}, {"dissociative ionisation": "e⁻ + Hf(NCO)4 → Hf(NCO)3⁺ + NCO + 2 e⁻", "eV": {"ωB97M-V": 12.71, "PBE0-D3(BJ)": 12.65, "r²SCAN-D4": 12.63, "B2GP-PLYP-D3(BJ)": 12.89}, "agreement": "They agree on its sign, and span 0.26 eV (2% of ωB97M-V's).", "of_which_eV": {"zero-point": -0.07, "spin–orbit": 0.02}, "dissociation_energy_of_Hf(NCO)4⁺_into_these_in_ωB97M-V_eV": 1.93}, {"dissociative ionisation": "e⁻ + Hf(NCO)4 → Hf(NCO)3 + NCO⁺ + 2 e⁻", "eV": {"ωB97M-V": 17.2, "PBE0-D3(BJ)": 17.22, "r²SCAN-D4": 17.18, "B2GP-PLYP-D3(BJ)": 17.44}, "agreement": "They agree on its sign, and span 0.26 eV (2% of ωB97M-V's).", "of_which_eV": {"zero-point": -0.13, "spin–orbit": 0.06}, "dissociation_energy_of_Hf(NCO)4⁺_into_these_in_ωB97M-V_eV": 6.42}, {"dissociative attachment": "e⁻ + Hf(NCO)4 → Hf(NCO)3⁻ + NCO", "eV": {"ωB97M-V": 4.09, "PBE0-D3(BJ)": 4.2, "r²SCAN-D4": 4.25, "B2GP-PLYP-D3(BJ)": 4.27}, "agreement": "They agree on its sign, and span 0.18 eV (4% of ωB97M-V's).", "of_which_eV": {"zero-point": -0.13, "spin–orbit": 0.06}, "dissociation_energy_of_Hf(NCO)4⁻_into_these_in_ωB97M-V_eV": 5.31}, {"dissociative attachment": "e⁻ + Hf(NCO)4 → Hf(NCO)3 + NCO⁻", "eV": {"ωB97M-V": 2.05, "PBE0-D3(BJ)": 2.08, "r²SCAN-D4": 2.1, "B2GP-PLYP-D3(BJ)": 2.13}, "agreement": "They agree on its sign, and span 0.08 eV (4% of ωB97M-V's).", "of_which_eV": {"zero-point": -0.08, "spin–orbit": 0.06}, "dissociation_energy_of_Hf(NCO)4⁻_into_these_in_ωB97M-V_eV": 3.27}, {"ion pair": "e⁻ + Hf(NCO)4 → Hf(NCO)3⁺ + NCO⁻ + e⁻", "eV": {"ωB97M-V": 9.23, "PBE0-D3(BJ)": 9.24, "r²SCAN-D4": 9.28, "B2GP-PLYP-D3(BJ)": 9.3}, "agreement": "They agree on its sign, and span 0.07 eV (1% of ωB97M-V's).", "of_which_eV": {"zero-point": -0.05, "spin–orbit": 0.02}}]}], "notes": ["In ωB97M-V the lowest dissociative ionisation here is e⁻ + Hf(NCO)4 → Hf(NCO)3⁺ + NCO + 2 e⁻, at 12.71 eV. It's the lowest in the other methods too.", "In ωB97M-V the lowest dissociative attachment here is e⁻ + Hf(NCO)4 → Hf(NCO)3 + NCO⁻, at 2.05 eV. It's the lowest in the other methods too."]}, "structures": [{"species": "Hf(NCO)4", "spin": "singlet", "in_ωB97X-D3(BJ)": {"parts": [{"part": "Hf", "count": 1, "Hirshfeld_charge_e": 0.98}, {"part": "NCO", "count": 4, "distances_Å": {"Hf–N": 2.025}, "Hirshfeld_charge_e": -0.24}], "angles_degrees": {"N–Hf–N": [109, 110]}, "zero_point_energy_eV": 1.446, "atoms_Å": "Hf 0.000 0.000 0.000; O -4.295 -0.932 0.104; C -3.156 -0.680 0.076; N -1.980 -0.420 0.048; O 1.927 -1.662 3.585; C 1.417 -1.220 2.634; N 0.890 -0.762 1.652; O 1.778 -1.799 -3.596; C 1.308 -1.322 -2.641; N 0.822 -0.828 -1.655; O 0.574 4.357 -0.120; C 0.422 3.201 -0.085; N 0.266 2.007 -0.049"}}, {"species": "Hf(NCO)4⁺", "spin": "doublet", "⟨S²⟩_in_ωB97M-V": 0.77, "starts_relaxed": {"by the learned potential": 34, "by DFT": 3}, "in_ωB97X-D3(BJ)": {"parts": [{"part": "Hf", "count": 1, "Hirshfeld_charge_e": 1.07, "Hirshfeld_spin": -0.02}, {"part": "NCO", "count": 2, "distances_Å": {"Hf–N": 1.981}, "Hirshfeld_charge_e": -0.13, "Hirshfeld_spin": 0.0}, {"part": "NCO", "count": 2, "distances_Å": {"Hf–N": 2.081}, "Hirshfeld_charge_e": 0.1, "Hirshfeld_spin": 0.51}], "angles_degrees": {"N–Hf–N": [75, 115, 116]}, "zero_point_energy_eV": 1.413, "atoms_Å": "Hf 0.000 0.000 0.000; O -1.954 -3.747 -1.040; C -1.428 -2.753 -0.784; N -0.870 -1.702 -0.518; O -0.752 1.183 4.119; C -0.536 0.891 3.025; N -0.305 0.588 1.867; O 4.035 0.761 -1.699; C 3.025 0.503 -1.206; N 1.952 0.230 -0.684; O 0.130 3.195 -3.084; C 0.008 2.379 -2.279; N -0.117 1.512 -1.424"}}, {"species": "Hf(NCO)4⁻", "spin": "doublet", "⟨S²⟩_in_ωB97M-V": 0.75, "starts_relaxed": {"by the learned potential": 34, "by DFT": 2}, "in_ωB97X-D3(BJ)": {"parts": [{"part": "Hf", "count": 1, "Hirshfeld_charge_e": 0.72, "Hirshfeld_spin": 0.81}, {"part": "NCO", "count": 4, "distances_Å": {"Hf–N": 2.116}, "Hirshfeld_charge_e": -0.43, "Hirshfeld_spin": 0.05}], "angles_degrees": {"N–Hf–N": [96, 143]}, "zero_point_energy_eV": 1.399, "atoms_Å": "Hf 0.000 0.000 0.000; O -4.452 -0.586 0.181; C -3.276 -0.429 0.134; N -2.096 -0.272 0.085; O 0.972 -3.002 3.200; C 0.716 -2.214 2.350; N 0.460 -1.422 1.498; O 3.607 -0.882 -2.532; C 2.656 -0.636 -1.865; N 1.701 -0.390 -1.196; O -0.140 4.422 -0.788; C -0.103 3.253 -0.585; N -0.065 2.080 -0.380"}}], "notes_on_the_results": {"doubts": ["In r²SCAN-D4 the adiabatic ionisation energy is above the vertical one, by up to 0.25 eV in electronic energy, which a method's own lowest structures and states couldn't give. These are single points on ωB97X-D3(BJ)'s, so at least one of the two values is poor there."]}, "run_times": ["ωB97X-D3(BJ) relaxations of a neutral species, with its vibrations, and its single points in four functionals and with spin–orbit coupling, and its ions at that structure, its Hartree–Fock orbitals and its dipole in small fields, in PySCF (13 atoms): 1,604 s on 16 vCPUs (AMD EPYC).", "search over the ions' shapes, conformers and spins, with the learned potential OrbMol-v2, 3 runs (3 to 13 atoms): 12 to 52 s each on 4 vCPUs (AMD EPYC).", "ωB97X-D3(BJ) relaxations of a cation, with its vibrations, and its single points in four functionals and with spin–orbit coupling, in PySCF (13 atoms): 1,678 s on 16 vCPUs (AMD EPYC).", "ωB97X-D3(BJ) relaxations of an anion, with its vibrations, and its single points in four functionals and with spin–orbit coupling, in PySCF (13 atoms): 1,287 s on 16 vCPUs (AMD EPYC).", "ωB97X-D3(BJ) relaxations of a neutral species, with its vibrations, and its single points in four functionals and with spin–orbit coupling, and its ions at that structure, its Hartree–Fock orbitals and its dipole in small fields, in PySCF (10 atoms): 2,743 s on 8 vCPUs (Intel Xeon).", "ωB97X-D3(BJ) relaxations of a cation, with its vibrations, and its single points in four functionals and with spin–orbit coupling, in PySCF (10 atoms): 946 s on 8 vCPUs (AMD EPYC).", "ωB97X-D3(BJ) relaxations of an anion, with its vibrations, and its single points in four functionals and with spin–orbit coupling, in PySCF (10 atoms): 2,110 s on 8 vCPUs (AMD EPYC).", "ωB97X-D3(BJ) relaxations of a neutral species, with its vibrations, and its single points in four functionals and with spin–orbit coupling, and its ions at that structure, its Hartree–Fock orbitals and its dipole in small fields, in PySCF (3 atoms): 92 s on 4 vCPUs (AMD EPYC).", "ωB97X-D3(BJ) relaxations of a cation, with its vibrations, and its single points in four functionals and with spin–orbit coupling, in PySCF (3 atoms): 102 s on 4 vCPUs (AMD EPYC).", "ωB97X-D3(BJ) relaxations of an anion, with its vibrations, and its single points in four functionals and with spin–orbit coupling, in PySCF (3 atoms): 67 s on 4 vCPUs (AMD EPYC)."]}